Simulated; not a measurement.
{"formula": "Cu3TeS3Br", "space_group": "R3m", "property": "spin–orbit splittings at the band edges", "method": {"name": "r²SCAN with spin–orbit coupling", "program": "dft", "known_error": "In our tests on 11 semiconductors with no atom heavier than tellurium, r²SCAN's split-off energies were typically 5% under the measured ones (in Carrier and Wei, arXiv:cond-mat/0403409), while its gaps are usually too narrow, and its spin splittings have had only one test against measurement (Sakano et al., arXiv:1205.3005)."}, "notes": ["The bands, and so the gap, were made self-consistent with spin–orbit coupling, with no atom moved.", "Coordinates of k are in the reciprocal axes of the conventional cell.", "The remaining notes are on the crystal's structure and ground state.", "r²SCAN binds monovalent Cu in halides too weakly against divalent Cu and the metal, by 0.3 to 0.5 eV for each Cu atom in our tests against measurement. So it makes the real CuCl, CuBr and CuI unstable, and halides with less Cu too stable.", "r²SCAN puts Cu's and Ag's filled d levels too high, so such a compound's gap is typically 0.6 to 1.1 eV too narrow, and can close.", "With spin–orbit coupling a gap in r²SCAN is usually too narrow, so it needn't be nearer the real one than the gap without."], "caution": "Some of these results are doubtful; see the notes after them.", "values": {"r²SCAN_gap_without_the_coupling_eV": 1.07, "r²SCAN_gap_with_the_coupling_eV": 0.92, "valence_top_at": "zone-boundary point k = (0, 0, 1.5)", "conduction_bottom_at": "Γ", "valence_spin_splitting_meV": 0, "valence_spin_splitting_coefficient_α_eV_Å": 0.11, "conduction_spin_splitting_meV": 0, "conduction_spin_splitting_coefficient_α_eV_Å": "under 0.05"}, "structure": {"cell": {"a": 7.41, "c": 10.409}, "sites": [["Cu", "9b", 0.1324, 0.8676, 0], ["Te", "3a", 0, 0, 0.6624], ["S", "9b", 0.1643, 0.8357, 0.7773], ["Br", "3a", 0, 0, 0.343]], "relaxed_in": "r²SCAN", "starting_structure": "a calculated one from the Alexandria database"}, "ground_state": {"method": "r²SCAN", "program": "dft", "energy_above_hull_meV_per_atom": 53, "magnetic_order": "none"}, "notes_on_the_results": {"notes": ["r²SCAN's gap with the coupling, 0.92 eV, is well under HSE06's with spin–orbit coupling, 1.75, which can make the spin splittings many times too large.", "Without the coupling, neither edge is a threefold level that lies clear of the other bands, so no split-off energy is given.", "Spins at the valence edge: the band's two branches lie within 1 meV of each other. Near the zone-boundary point k = (0, 0, 1.5) they part by 2αk, with a linear coefficient α of 0.11 eV Å across [0 0 1] and next to nothing along it. The spins circle round the point at right angles to k, in Rashba's pattern. Their component along any one axis makes up at most 50% of their squared length, with each direction of k weighted by its splitting squared. Rashba's pattern makes up 100% of the spins' squared length, with the same weights.", "Spins at the conduction edge: the band's two branches lie within 1 meV of each other. Near Γ they have no splitting that is linear in k, or one with a coefficient under 0.05 eV Å."]}, "run_times": {"this_property": ["r²SCAN+SOC single point with band energies (8 atoms, 54 k-points, with a search for the band edges over many further k-points): 9 s on 16 vCPUs (AMD EPYC)."]}}